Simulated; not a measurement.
{"formula": "C6H10O2S", "space_group": "Pnma", "property": "band gap", "method": {"name": "HSE06, without phonons or spin–orbit coupling, but for the values that name the coupling", "program": "dft", "known_error": "In our tests on crystals of molecules or rare-gas atoms, HSE06's gap was 2 to 4.6 eV narrower than our G₀W₀'s and 3.8 narrower than one measured band gap, though 0.3 above one edge of absorption."}, "notes": ["HSE06's band edges were sought on its k-mesh, at points where the ground state's bands lie at or near their edges, and where its own levels pointed to a narrower gap. So a place that symmetry doesn't fix is usually taken from those bands, and is only rough.", "Coordinates of k are in the reciprocal axes of the conventional cell."], "structure": {"cell": {"a": 12.214, "b": 7.423, "c": 7.373}, "sites": [["C", "4c", 0.0641, 0.25, 0.0954], ["C", "4c", 0.0984, 0.25, 0.2935], ["C", "4c", 0.3576, 0.25, 0.9142], ["C", "4c", 0.4035, 0.25, 0.6157], ["C", "4c", 0.4396, 0.25, 0.4246], ["C", "4c", 0.4511, 0.25, 0.7798], ["H", "4c", 0.0376, 0.25, 0.6877], ["H", "4c", 0.1873, 0.25, 0.3072], ["H", "8d", 0.0668, 0.1311, 0.3637], ["H", "8d", 0.0982, 0.1319, 0.0267], ["H", "8d", 0.0957, 0.6325, 0.8555], ["H", "8d", 0.1528, 0.6286, 0.496], ["O", "8d", 0.2102, 0.0839, 0.6897], ["S", "4c", 0.2709, 0.25, 0.7148]], "relaxed_in": "r²SCAN+rVV10", "starting_structure": "a measured one from the Crystallography Open Database"}, "values": {"band_gap_eV": 5.85, "gap_type": "indirect, but nearly direct", "valence_top_at": "near k = (0, 0, 0.33)", "conduction_bottom_at": "Γ", "least_direct_gap_eV": 5.88, "least_direct_gap_at": "Γ", "band_gap_with_spin_orbit_eV": 5.85}, "ground_state": {"method": "r²SCAN+rVV10", "program": "dft", "energy_above_hull_meV_per_atom": 211, "band_gap_eV": 4.82, "magnetic_order": "none"}, "notes_on_the_results": {"notes": ["At their nearest, the two edges' k-points lie 0.28 Å⁻¹ apart.", "Spin–orbit coupling doesn't change the gap in r²SCAN on this structure, and so is taken not to change HSE06's.", "The remaining notes are on the crystal's structure and ground state.", "Its volume ends 9% smaller than in the measured structure from which it began. The calculation leaves out thermal and zero-point expansion."]}, "run_times": {"this_property": ["HSE06 single point with band energies (76 atoms, 8 k-points, bands at 5 k-points): 21 s on 16 vCPUs (AMD EPYC).", "r²SCAN single point, 2 runs (76 atoms): 7 s (18 k-points) and 10 s (75 k-points) on 16 vCPUs (AMD EPYC).", "r²SCAN single point with band energies, 2 runs (76 atoms, 18 k-points): 8 s (bands at 12 k-points) and 44 s (bands at 54 k-points) on 16 vCPUs.", "r²SCAN+SOC single point with band energies (76 atoms, 18 k-points, with a search for the band edges over many further k-points): 21 s on 16 vCPUs (AMD EPYC).", "Together these used 30 vCPU-minutes.", "Of these, the runs added for a study of the band edges with spin–orbit coupling (methods run: r²SCAN, r²SCAN+SOC) used 24 vCPU-minutes.", "A calculation may also rest on runs that weren't added for it."]}}